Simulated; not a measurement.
{"formula": "AlH3", "space_group": "R-3c", "property": "the formation energy and the cohesive energy", "method": {"name": "the RPA on formation and cohesion, starting from the crystal as relaxed in r²SCAN", "program": "VASP 6.6.1", "as_run": ["VASP calculated the energy by the RPA, with exact exchange, on r²SCAN's orbitals, for the structure that r²SCAN relaxed, and moved no atom."], "by_quantity": ["formation energy, cohesive energy: RPA"], "in_general": "Exact exchange plus correlation in the random-phase approximation (RPA), on r²SCAN's orbitals, for the relaxed crystal, its elements and most free atoms, without vibrations. It takes metals and magnets. In our tests it missed 41 measured formation enthalpies by 0.05 eV per atom on average, and r²SCAN by 0.07. Twelve light insulators' cohesive energies were 0.1 to 0.4 eV per atom below the measurements in Goldzak et al. (2022). VASP gives the exchange and correlation energies. In a second check, our DFT code repeats them for the crystal and most elements, but no free atom. Our own scripts combine and extrapolate runs with several cutoffs, k-meshes, boxes and frozen cores.", "caveats": ["The error is judged from the changes with the k-mesh and from tests against a second program. The cohesive energy's error also has an allowance for the free atoms, which is largest, and partly a guess, for an open d shell. Both errors leave out the RPA's own error.", "The RPA's orbitals, r²SCAN's and not PBEsol's, were chosen here partly because they matched measured energies and volumes slightly better, in tests that may have included this crystal."]}, "notes": ["VASP calculated the energy by the RPA, with exact exchange, on r²SCAN's orbitals, for the structure that r²SCAN relaxed, and moved no atom.", "The error is judged from the changes with the k-mesh and from tests against a second program. The cohesive energy's error also has an allowance for the free atoms, which is largest, and partly a guess, for an open d shell. Both errors leave out the RPA's own error. Between two forms of one formula the elements cancel, which usually leaves an error of 0.01 to 0.025 eV per atom. The calculations went as far as 54 k-points for AlH₃."], "values": {"formation_energy_by_the_RPA_in_eV_per_atom": -0.09, "cohesive_energy_by_the_RPA_in_eV_per_atom": 2.64}, "structure": {"cell": {"a": 4.434, "c": 11.761}, "sites": [["Al", "6b", 0, 0, 0], ["H", "18e", 0.3728, 0, 0.25]], "relaxed_in": "r²SCAN", "starting_structure": "a calculated one from the Materials Project"}, "notes_on_the_results": {"notes": ["Formation energy by the RPA: −0.09 ± 0.03 eV per atom, from fcc Al (space group Fm-3m) and H₂ molecules, whose energies were found beforehand. Solid Al is as r²SCAN+rVV10 relaxed it.", "r²SCAN itself gives a formation energy of −0.068 eV per atom.", "Cohesive energy by the RPA: 2.64 ± 0.05 eV per atom, from free atoms, without zero-point motion. For comparison, it gives 3.22 for fcc Al and 2.32 for H₂ molecules, in eV per atom.", "r²SCAN itself gives a cohesive energy of 2.72 eV per atom. On the same structure as the RPA, exact exchange alone gives 1.9 eV per atom."], "on_the_method": {"uncertainty_of_the_calculation": {"formation energy": "0.03 eV per atom", "cohesive energy": "0.05 eV per atom"}}}, "run_times": {"this_calculation": ["Choice of k-meshes: 1 s on 4 vCPUs (AMD EPYC).", "VASP, r²SCAN ground state, 4 runs (8 atoms): from 6 s (3×3×3 k-mesh) to 20 s (864 k-points) on 16 vCPUs (AMD EPYC), summing to 39 s.", "VASP, RPA@r²SCAN total energy with its ground state (8 atoms, 3×3×3 k-mesh, 400 eV cutoff, all bands, 267 eV response cutoff): 61 s on 16 vCPUs (AMD EPYC).", "VASP, EXX@r²SCAN energy with its ground state, 2 runs (8 atoms, 2×2×2 k-mesh): 7 to 22 s each on 16 vCPUs (AMD EPYC).", "VASP, RPA@r²SCAN total energy at reduced cutoffs with its ground state, 2 runs (8 atoms, 320 eV cutoff, bands to 220 eV, 150 eV response cutoff): 19 s (3×3×3 k-mesh) and 71 s (54 k-points) on 16 vCPUs (AMD EPYC).", "Together these used 58 vCPU-minutes."]}}